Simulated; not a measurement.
{"formula": "Li2CeNdSe4", "space_group": "P2/m", "property": "refractive index and optical absorption", "method": {"name": "r²SCAN+rVV10 by independent particles, moved to HSE06's gap, without excitons, local fields, phonons or spin–orbit coupling", "program": "our DFT code", "known_error": "We have no test on magnets or with 4f electrons held in the core, and in our tests on 54 other crystals with direct gaps over 1.2 eV, it missed the refractive index measured below the gap by 3% on average."}, "notes": ["Spin–orbit coupling, which is left out, splits a partly filled f shell, and may change the gap and this spectrum markedly.", "The onsets share the error of HSE06's gap. We have no test on such magnets, and in our tests on 44 magnetic insulators of 3d metals HSE06 missed the measured gap by 0.7 eV on average.", "The remaining notes are on the crystal's structure and ground state.", "Nd is calculated as trivalent, with its 4f electrons held in the core, so their moment and levels are left out. Its PAW file is pslibrary's, regenerated with an added f projector that was set by agreement with VASP.", "r²SCAN leaves the 4f electron of trivalent Ce at the Fermi level, which can make an insulator a metal. A partly filled 4f shell has several states in r²SCAN, and a calculation can end in one that is up to 0.1 eV per atom above the lowest.", "Beside the open 4f shell of trivalent Ce, Eu or Yb, the gap in r²SCAN+rVV10 usually opens at the 4f levels, and was 4 to 8 times too narrow in our tests on five oxides.", "r²SCAN+rVV10 can choose the wrong magnetic order, or give one to a crystal that really has none."], "caution": "Some of these results are doubtful; see the notes after them.", "structure": {"cell": {"a": 6.903, "b": 4.205, "c": 7.285, "beta": 110.56}, "sites": [["Li", "1a", 0, 0, 0], ["Li", "1f", 0, 0.5, 0.5], ["Ce", "1e", 0.5, 0.5, 0], ["Nd", "1g", 0.5, 0, 0.5], ["Se", "2m", 0.2396, 0, 0.7452], ["Se", "2n", 0.2398, 0.5, 0.2479]], "relaxed_in": "r²SCAN+rVV10", "starting_structure": "a calculated one from the Alexandria database"}, "values": {"refractive_index_at_long_wavelengths": 2.34, "electronic_permittivity": 5.46, "refractive_index_at_589_nm": 2.45, "refractive_index_at_589_nm_by_polarisation": {"perpendicular to the bc plane": 2.38, "along b": 2.49, "along c": 2.49}, "birefringence_at_long_wavelengths": 0.09, "birefringence_at_589_nm": 0.115, "abbe_number": null, "onset_of_direct_absorption_at_1_per_μm_eV": 2.59, "onset_above_band_gap_eV": 0.36, "onset_of_direct_absorption_at_10_per_μm_eV": 4.34, "direct_absorption_at_589_nm_per_μm": 0, "efficiency_of_an_ideal_solar_cell_0.5_μm_thick_by_direct_absorption_percent": 9.6}, "ground_state": {"method": "r²SCAN+rVV10", "program": "our DFT code", "energy_above_hull_meV_per_atom": 13, "magnetic_order_without_the_4f_moments_of_Nd": "antiferromagnetic", "kind_of_order_is_decided_in_this_method": false}, "notes_on_the_results": {"notes": ["Every transition is moved up by 1.61 eV, which makes the least direct gap 2.24 eV, as in HSE06. That is also its band gap, to within 0.02 eV.", "The transition across r²SCAN+rVV10's least direct gap is weak: its Kane energy 2|p|²/m is 0.01 eV, as a mean over polarisations. The first transition at that point whose mean Kane energy is 1 eV or more lies 2.13 eV higher.", "Direct absorption that is under 1 per μm, but can still matter in a thick piece, begins at the least direct gap of 2.24 eV.", "Some polarisation reaches 1 per μm at 2.47 eV, and at 4.15 eV all of them do, a spread of 1.68 eV. The first polarisation lies at 9° from c and the last nearly perpendicular to the bc plane, 90° apart. In between, the strongest absorption falls back to 0.46 per μm, at 3.50 eV.", "Up to 9 eV, the mean ε₂, smoothed by 0.1 eV, has peaks of 0.22 at 2.7 eV, 8.2 at 5.2 eV and 11 at 7.5 eV.", "The mean index rises by 0.0879 from 656 to 486 nm, for an Abbe number of 16.5, which doesn't count, since the crystal absorbs at or near those wavelengths.", "Sunlight (AM1.5G) offers 10.2 mA/cm² above the band gap of 2.23 eV, of which a film 500 nm thick on a mirror, with no reflection at its front, absorbs 5.5. With only the radiative loss of a perfect absorber with that gap, a film's efficiency would be 9.6%. That is as uncertain as the absorption near the edge.", "The shift exceeds the gap that it corrects, so the strength of the absorption near the edge is uncertain. Where that absorption is strong, the index is uncertain too, even at long wavelengths. In a magnet one shift for all transitions is crude, and those within an ion's own shell, which colour many such crystals, are missing. The 4f electrons of Nd are held in the core, so every transition from or to them is missing, and the real crystal can absorb light below these onsets. r²SCAN+rVV10 misplaces the f levels of Ce, so the transitions from or to them are unreliable.", "The remaining notes are on the crystal's structure and ground state.", "The magnetic order is undecided, since the lowest states are too close to rank with confidence.", "The gap depends on the order: in r²SCAN+rVV10 and on the same k-points, another state, with a net moment of 1.0 μB per formula unit, has a gap that is 0.07 eV narrower."]}, "run_times": {"this_property": ["Our DFT code, HSE06 single point with band energies, 2 runs (16 atoms, 20 k-points, bands at 8 k-points, spin-polarised): 11 to 14 min each on 16 vCPUs.", "Our DFT code, PBEsol+U single point, 2 runs (16 atoms, 8 k-points, spin-polarised): 23 to 31 s each on 4 vCPUs (Intel Xeon).", "Our DFT code, PBEsol+U search for the lowest filling of the orbitals (16 atoms, 8 k-points, spin-polarised, light settings): 96 s on 4 vCPUs (Intel Xeon).", "Our DFT code, r²SCAN+rVV10 single point with independent-particle optics, 2 runs (16 atoms, 120 k-points, spin-polarised): 87 s (1 k-point for the optics, 58 empty bands) and 23 min (107 empty bands, k·p interpolation between the k-points) on 16 vCPUs (Intel Xeon).", "Together these used 13 vCPU-hours."]}}